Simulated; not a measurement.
{"formula": "La2Cu3ZnAl4", "space_group": "P-4m2", "property": "relaxed structure and formation energy", "method": {"name": "r²SCAN", "program": "dft", "known_error": "On alloys and other crystals with few anions or none in our tests, it missed measured formation enthalpies by 0.05 eV per atom and volumes by 1.5% on average. Its competing phases and elements may have used any of our builds. Put on one zero, their energies agreed within 0.13 meV per atom in nine of ten, but about one magnetic run in fifty ended in another state."}, "notes": ["A learned potential took the relaxation's first steps, and DFT finished it. No distortion of lower symmetry was looked for, except any that an order of spins or orbitals brings, so the crystal may be unstable against one.", "The hull is built from a list of measured and predicted phases of these elements, in the same method. Most of those were relaxed by a learned potential and then loosely by DFT, which in a few left the potential's cell as it was.", "In our tests the cohesive energies of 22 transition metals missed by 0.4 eV per atom on average, and a compound carries its elements' errors in proportion.", "The states at the Fermi level are averaged over about 0.1 eV.", "A label such as Cu1 counts that element's sites, in the structure's order.", "The formation energy is relative to double hcp La, fcc Cu, hcp Zn and fcc Al.", "Our list of phases has no other structure of this formula, so none was compared."], "structure": {"cell": {"a": 4.298, "c": 10.274}, "sites": [["La", "2g", 0, 0.5, 0.2482], ["Cu", "1a", 0, 0, 0], ["Cu", "2g", 0, 0.5, 0.6264], ["Zn", "1b", 0.5, 0.5, 0], ["Al", "1c", 0.5, 0.5, 0.5], ["Al", "1d", 0, 0, 0.5], ["Al", "2g", 0, 0.5, 0.8676]], "relaxed_in": "r²SCAN", "before_relaxation": {"source": "a calculated one from the Alexandria database", "space_group": "P-4m2", "cell": {"a": 4.334, "c": 10.244}, "sites": [["La", "2g", 0, 0.5, 0.2464], ["Cu", "1a", 0, 0, 0], ["Cu", "2g", 0, 0.5, 0.6261], ["Zn", "1b", 0.5, 0.5, 0], ["Al", "1c", 0.5, 0.5, 0.5], ["Al", "1d", 0, 0, 0.5], ["Al", "2g", 0, 0.5, 0.8669]]}}, "values": {"formation_energy_eV_per_atom": -0.431, "energy_above_hull_meV_per_atom": 31, "cohesive_energy_eV_per_atom": 3.97, "band_gap_eV": 0.0, "states_at_fermi_level_per_eV_per_atom": 0.52, "unenhanced_sommerfeld_coefficient_mJ_per_K2_per_mol_of_atoms": 1.24, "density_g_per_cm3": 5.61, "volume_Å3_per_atom": 18.98, "magnetic_order": "none", "dimensions_of_bonding": 3, "is_polar": false, "nearest_neighbours_Å": {"Cu–Al": 2.48, "Zn–Al": 2.54, "La–Al": 3.26}, "neighbours": {"La": "8 Al (4 at 3.26 and 4 at 3.36 Å), 6 Cu (4 at 3.30 and 2 at 3.33 Å) and 2 Zn at 3.33 Å", "Cu1": "4 Al at 2.54 Å, 4 Zn at 3.04 Å and 4 La at 3.33 Å [distorted cuboctahedron]", "Cu2": "5 Al (1 at 2.48 and 4 at 2.51 Å) and 4 La at 3.30 Å", "Zn": "4 Al at 2.54 Å, 4 Cu at 3.04 Å and 4 La at 3.33 Å [distorted cuboctahedron]", "Al1 and Al2": "4 Cu at 2.51 Å, 4 Al at 3.04 Å and 4 La at 3.36 Å", "Al3": "3 Cu (1 at 2.48 and 2 at 2.54 Å), 2 Zn at 2.54 Å and 4 La at 3.26 Å"}, "shortest_distances_of_other_pairs_Å": {"Cu–Cu": 4.0}, "lowest_mixture_of_other_formulas": [{"formula": "La2Cu5Al5", "space_group": "Pmmm", "share_of_atoms": 0.621, "formation_energy_eV_per_atom": -0.451, "structure_is_from": "Alexandria"}, {"formula": "La6Zn7Al5", "space_group": "Cm", "share_of_atoms": 0.186, "formation_energy_eV_per_atom": -0.471, "structure_is_from": "our own calculations"}, {"formula": "LaCu2Al3", "space_group": "P6/mmm", "share_of_atoms": 0.124, "formation_energy_eV_per_atom": -0.484, "structure_is_by_analogy": true}, {"formula": "LaZn2Al2", "space_group": "I4/mmm", "share_of_atoms": 0.069, "formation_energy_eV_per_atom": -0.507, "structure_is_from": "the Materials Project"}], "energy_above_that_mixture_meV_per_atom": 31}, "notes_on_the_results": {"notes": ["No lower state came from starting with parallel or opposed spins."]}, "run_times": {"relaxation_and_ground_state": ["The learned potential PET-MAD, first guess at the structure, which DFT may not use (10 atoms): 11 s on 4 vCPUs (Intel Xeon).", "r²SCAN single point, 8 runs (10 atoms): from 8 s (196 k-points, light settings) to 25 s (64 k-points, spin-polarised) on 4 vCPUs (AMD EPYC), summing to 2.2 min.", "r²SCAN single point, 4 runs (20 atoms, spin-polarised, light settings): from 13 s (98 k-points) to 20 s (96 k-points) on 16 vCPUs (AMD EPYC), summing to 68 s.", "r²SCAN relaxation (10 atoms, 196 k-points, 5 steps): 15 s on 4 vCPUs (AMD EPYC).", "r²SCAN single point with band energies (10 atoms, 256 k-points, bands at 126 k-points): 14 s on 16 vCPUs (AMD EPYC).", "Together these used 33 vCPU-minutes."]}}